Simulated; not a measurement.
{"formula": "NbFeAs", "space_group": "Pnma", "property": "electron–phonon coupling and superconductivity", "method": {"name": "An attempt at harmonic phonons and their coupling to the electrons by linear response in r²SCAN, without spin–orbit coupling, and then at the isotropic Eliashberg equations, with an assumed μ* of 0.13, the conventional value (arXiv:cond-mat/9604124), which we take at the phonons' root mean square energy", "program": "dft", "known_error": "In our tests on 39 superconductors it gave 0.3 to 5.5 times the measured transition temperature, and typically 1.3 times, on 20 its λ was typically 1.5 times the value inferred from experiment, and a few metals that hardly superconduct, or don't, got transitions of up to 12 K."}, "notes": ["The DFT code relaxed the crystal again in r²SCAN, where its volume is 5.8% smaller, its cell's proportions change by 13% and its atoms move by up to 0.19 Å. Linear response gave its harmonic phonons and their coupling to the electrons, on a mesh that stands for a supercell 11 Å wide. The electrons' smearing of 0.4 eV, with which the phonons were calculated, can hide a weak charge-density wave. For the sums over the Fermi surface, the phonons and their coupling were interpolated onto a much denser mesh.", "The remaining notes are on the crystal's structure and ground state.", "r²SCAN puts the magnetic metals Cr, Fe and Co too low in energy beside many of their compounds, so one that has been made can seem unstable, most of all where that element is among its competing phases.", "r²SCAN can give a metal moments that are too large, or that the real one lacks, and can choose the wrong order."], "caution": "Some of these results are doubtful; see the notes after them.", "structure": {"cell": {"a": 6.429, "b": 3.578, "c": 7.654}, "sites": [["Nb", "4c", 0.0412, 0.25, 0.1642], ["Fe", "4c", 0.1305, 0.25, 0.556], ["As", "4c", 0.2586, 0.25, 0.8618]], "relaxed_in": "r²SCAN", "starting_structure": "a calculated one from the Open Quantum Materials Database"}, "values": {"electron_phonon_coupling_lambda": null, "superconducting_temperature_K": null}, "ground_state": {"method": "r²SCAN", "program": "dft", "energy_above_hull_meV_per_atom": 135, "magnetic_order": "antiferromagnetic"}, "notes_on_the_results": {"notes": ["No value is given. The ground state has moments, which a run in PBEsol didn't keep, and this calculation is of the crystal without them.", "The run's numbers follow all the same. They may be far off.", "Coupling: λ = 0.16, with 0.28 states per eV per atom at r²SCAN's Fermi level. The density of states is averaged over much less than 0.1 eV, and a mean over that range differs from it. The phonons that couple have a logarithmic mean of 21.2 meV and a root mean square of 24.6 meV, so λ⟨ω²⟩ = 95 meV². That product goes inversely as the mass of the atoms that move, so it weighs light atoms most, and compares the strength of scattering only between crystals of like masses. The highest phonon is 40.8 meV.", "Phonons under 22.2 meV give half of λ. By wavevector, the 25% of the zone that couples most strongly gives half. The three lowest of the 36 branches give 13%. By the atoms that move, Nb gives 0.06, Fe gives 0.05 and As gives 0.05.", "Transition: the isotropic Eliashberg equations give none down to 0.1 K with an assumed repulsion of μ* = 0.13, or even 0.10.", "The coupling makes the electrons 1 + λ = 1.16 times as heavy, and with that their heat capacity over the temperature is γ = 2.32 mJ/(mol K²) per formula unit. The bands alone give a plasma energy of E = 1.7 eV and a Fermi speed of v = 0.24 × 10⁶ m/s, in the mean over directions. With no isotropic transition, no gap, penetration depth or coherence length is given.", "With an eighth of the points on the mesh for the Fermi surface, λ comes out within 1%. The full mesh's density of states is within 3% of the converged one. The phonons' own mesh wasn't refined. At q = (0, 0, 0.5), q = (0, 0.5, 0), q = (0, 0.5, 0.5), q = (0.5, 0, 0.5), q = (0.5, 0.5, 0) and q = (0.5, 0.5, 0.5) in the reciprocal axes of the cell that is given, where a distortion would double the primitive cell, the phonons are merely interpolated, so an instability there could be missed.", "The remaining notes are on the crystal's structure and ground state.", "Another structure of this formula, one built by analogy with a form of NbFeSb, in space group F-43m, lies 56 meV per atom below the crystal.", "In its magnetic order, a distortion strains the crystal by up to 0.4% and shifts atoms by up to 0.02 Å, which is averaged out in the structure that is given."]}, "run_times": {"this_property": ["r²SCAN single point, 2 runs (12 atoms): 7 s (60 k-points) and 20 s (540 k-points) on 4 vCPUs (AMD EPYC).", "r²SCAN relaxation, 2 runs (12 atoms): 10 s (224 k-points, 2 steps) and 11 s (216 k-points, 8 steps) on 16 vCPUs (Intel Xeon).", "r²SCAN DFPT electron–phonon coupling with its ground state, Boltzmann resistivity and Eliashberg equations (12 atoms, 324 k-points, 12-point q-mesh, 6,144-point fine k- and q-mesh): 38 min on 60 vCPUs (AMD EPYC).", "Together these used 38 vCPU-hours."]}}